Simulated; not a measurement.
{"reaction": "[NbO(OH)₃(H₂O)₂] + C₂H₂O₄ ⇌ [NbO(C₂O₄)(OH)(H₂O)₂] + 2 H₂O", "what": "Exchange of hydroxide, oxide or water for C₂H₂O₄, to give Nb(V) with 1 × oxalate, at a net charge of 0", "ligand": {"name": "oxalate", "as_a_neutral_molecule": "C₂H₂O₄", "SMILES_without_its_movable_protons,_and_with_its_donors_numbered": "[O-:1]C(=[O:2])C([O-:3])=[O:4]"}, "about": "An equilibrium in water at 25 °C and infinite dilution, of the sort that decides what wet etches, cleans and polishes dissolve and keep in solution. A complex here has one central atom, and is given in its lowest form found, with whatever number of bound waters that has. Ions and ligands are crossed to fill series, so many of these species would really precipitate, polymerise or react further, or form too slowly to be seen, and none of that is considered.", "series": ["Exchange of hydroxide, oxide or water for C₂H₂O₄, to give M(V) with 1 × oxalate, at a net charge of 0", "Exchange of hydroxide, oxide or water for L, with a charge of 0, to give Nb(V) with 1 × L, at a net charge of 0", "Exchange of hydroxide, oxide or water for C₂H₂O₄, to give Nb(V) with n × oxalate, at a net charge of 0", "Exchange of hydroxide, oxide or water for C₂H₂O₄, to give Nb(V) with 1 × oxalate, at a net charge of q"], "method": {"solvent": "There are two models of the water, both inside a continuum. The fuller one gives each solute 12 explicit outer waters, beyond any that are bound to its centre. The other has no outer waters. The continuum has no hydrogen bonds, and hydrates small or highly charged ions too weakly, so without outer waters a reaction that neutralises charge is often too favourable by many powers of ten.", "structures": "The learned potential OrbMol-v2, with a cheap continuum and corrections from DFT, searched the number of bound waters, the donors, the protons' places, the shape and the conformation. The lowest forms were then relaxed in B3LYP-D4 by PySCF, in C-PCM water with SMD's radii, with def2-SVP on H to F, def2-TZVP on heavier atoms (less the main groups' f functions), and diffuse functions on N, chalcogens and halogens. They were ranked by their free energy in ωB97M-V, the main method, less 8 kJ/mol for each bound water, which is our estimate of its gain from outer waters. The lowest was given outer waters, as were any close second and any likely form with one or two more bound waters, which may last only among outer ones. The lowest of those was then taken, by that method and the potential's vibrations, or by DFT's own where those were in doubt. It's used in every method. The model with no outer waters uses the form from which that cluster was begun, which needn't be its own lowest. Except under its clusters, a species is described below as it is with no outer waters.", "outer_waters": "The learned potential searched about 250 arrangements of the outer waters on that form, and B3LYP-D4 relaxed the whole of the likeliest cluster in which the solute keeps its protons and ligands. Its vibrations are from one-sided differences of DFT's forces, less the potential's estimate of their anharmonic error. A solute X has the chemical potential of X(H₂O)₁₂, less that of (H₂O)₁₂ at a twelfth of the liquid's concentration. One minimum so stands for the liquid's many arrangements. Bound waters may come off as it relaxes, which leaves more than 12 outer ones, and those further ones are subtracted at water's own chemical potential. The solute's conformation isn't searched again among the waters, so it may keep an inner hydrogen bond that they would really open. A free ligand, or an ion with only water's ligands, usually has the mean of two or three independent searches. Any CCSD(T) value with outer waters is ωB97M-V's, plus what CCSD(T) changes in the reaction without them, in which each proton is for this counted as H₃O⁺ less H₂O. There is none if a species has another form among the waters.", "free_energies": "All methods share the terms for nuclear motion: a rigid rotor with B3LYP-D4's unscaled harmonic vibrations, from differences of its forces, with Grimme's free-rotor entropy for modes under about 100 cm⁻¹. Small imaginary wavenumbers, which waters' nearly free turns often give, count as real. The terms include the spin's multiplicity and the symmetry number, which for a complex and its clusters is that of its donors on the nearest ideal polyhedron, halved if it's chiral and its ligand isn't. A linear complex has the whole molecule's, if that is larger. Other forms, conformers and orbital degeneracy aren't counted. Solutes are at 1 mol/L, and water is the pure liquid.", "stand_ins": "So it searched again, with a closed-shell element standing in for the centre, for the outer waters of [NbO(OH)₃(H₂O)₂], and for the outer waters of [NbO(C₂O₄)(OH)(H₂O)₂]. DFT relaxed both results with the real element, and the second was taken if it was clearly lower or a new form.", "energies": "Final energies are single points by PySCF, in the def2-TZVPD basis with density fitting, in SMD's continuum of water at 25 °C, with SMD18's radii for Br and I and at least 2 Å for each metal. Elements past Kr have def2's scalar-relativistic core potentials, and there is no other relativity, no spin–orbit coupling and no counterpoise correction. The second continuum is C-PCM, with 1.2 times the van der Waals radii (1.32 Å for H, and at least 2.4 Å for metals) and no surface tensions. The values in a vacuum are on the same structures. There most ions with two or more negative charges don't bind their last electrons, which only the basis holds in. CCSD(T) is a composite estimate of its basis limit in a vacuum, with ωB97M-V's solvation energy added: Hartree–Fock in quadruple zeta, MP2's correlation extrapolated from triple and quadruple zeta (both by PySCF), and Psi4's DLPNO-CCSD(T) less its local MP2 in triple zeta, with its normal cut-offs, but for a tight one on pairs and looser ones on triples. The bases are jun-cc-pV(n+d)Z for H, B to F and Al to Cl, cc-pwCVnZ for the d block, and aug-cc-pwCVnZ less its highest diffuse shell for the heavier p block, with core potentials from Cu on. The d block's outer cores and the heavier p block's d shells are correlated, and other cores are frozen. On 14 small reactions of ours, the local approximation was 0.014 eV (0.6% of their mean size) from canonical CCSD(T) on average, and at most 0.04 eV (3%), and bound every complex a little too weakly. The local approximation can err more for a metal's oxo ions than for other species. On seven such reactions it was within 0.04 eV of canonical CCSD(T) for four, and off by 1.0, 2.2 and 2.3 powers of ten for the rest, the last being for HMnO₄'s pKa with no outer waters, which it puts at −2.0 against the canonical −4.3 (about 50% off).", "water": "With outer waters, a water molecule's chemical potential is the step from (H₂O)₁₂ to (H₂O)₁₃, by the means of about 16 searches of each. Without them, it's that of one molecule in the continuum, at 55.34 mol/L.", "properties": "Charges, spins and Wiberg's bond orders are of ωB97M-V's orbitals in SMD, in intrinsic atomic orbitals that are built on the free atoms' Hartree–Fock orbitals. The frontier levels are that calculation's too, where the lowest empty one is often a diffuse state, and the dipole is about the centre of mass.", "tests": "Of 464 species that were searched again with twice the starts, 13 came out over 14 kJ/mol lower with outer waters, which is 2.5 powers of ten in a constant, and 13 as much higher. The largest fall was 25 kJ/mol. Of 925 searches of outer waters on ions that had several, 1 ended over 25 kJ/mol above their middle one, or the lower of two. Such a stray is left out, but wouldn't be noticed in a complex with a ligand, which nearly always has only one. In 189 reactions with no outer waters, ωB97M-V/def2-QZVPPD was 2.9 kJ/mol from the main method on average (4.2% of their free energies' mean size). In 189 reactions with no outer waters, ωB97M-V by Psi4 was 0.9 kJ/mol from the main method on average (1.3% of their free energies' mean size).", "runs": "The runs below include those on rival forms, whose warnings needn't apply to the forms that are used."}, "results": [{"model": "with 12 outer waters", "equation": "[NbO(OH)₃(H₂O)₂] + C₂H₂O₄ ⇌ [NbO(C₂O₄)(OH)(H₂O)₂] + 2 H₂O", "known_error": "We found too few measured constants of this sort to check it. As a rough guide, this is the check of our binding constants. Against 553 binding constants that were measured, or follow from measured constants, ωB97M-V's values with 12 outer waters were 2.5 powers of ten off on average (50% of their mean size), with a mean error of +1.8.", "scatter": "Independent searches of one solute's outer waters scatter by about 6 kJ/mol, which here is a standard deviation of about 1.4 in the value.", "log₁₀ K of exchange": {"ωB97M-V": 8.2, "PBE0-D3(BJ)": 9.5, "r²SCAN-D4": 7.5, "CCSD(T)": 9.3}, "agreement": "The 4 methods agree in sign, and span 2.0, or 24% of ωB97M-V's value. They share the structures and the model of the water, whose errors aren't in that spread."}, {"model": "with no outer waters", "equation": "[NbO(OH)₃(H₂O)₂] + C₂H₂O₄ ⇌ [NbO(C₂O₄)(OH)(H₂O)₂] + 2 H₂O", "known_error": "We found too few measured constants of this sort to check it. As a rough guide, this is the check of our binding constants. Against 553 binding constants that were measured, or follow from measured constants, ωB97M-V's values with no outer waters were 9.3 powers of ten off on average (185% of their mean size), with a mean error of +9.3.", "log₁₀ K of exchange": {"ωB97M-V": 8.7, "PBE0-D3(BJ)": 8.8, "r²SCAN-D4": 8.2, "LC-ωPBE-D3(BJ)": 9.5, "CCSD(T)": 9.8}, "agreement": "The 5 methods agree in sign, and span 1.6, or 18% of ωB97M-V's value. They share the structures and the model of the water, whose errors aren't in that spread.", "in_another_continuum": {"ωB97M-V in C-PCM": 6.7}}], "free_energy's_parts_kJ_per_mol": {"ωB97M-V energy in a vacuum": 21.5, "ωB97M-V SMD solvation": -61.0, "B3LYP-D4 nuclear motion, with spin and symmetry": -10.2, "total with no outer waters": -49.6, "ωB97M-V change to the model with outer waters": 2.9, "total with 12 outer waters": -46.8}, "species": [{"species": "[NbO(OH)₃(H₂O)₂]", "spin": "singlet", "coordination_number": 6, "shape": "distorted octahedral", "opposite_each_other": ["H₂O and O", "H₂O and OH"], "bonds_to_the_centre": [{"donor": "O", "B3LYP-D4_lengths_Å": [1.738], "ωB97M-V_bond_orders": [1.81]}, {"donor": "OH", "B3LYP-D4_lengths_Å": [1.953, 1.971, 1.981], "ωB97M-V_bond_orders": [0.82, 0.78, 0.74]}, {"donor": "H₂O", "B3LYP-D4_lengths_Å": [2.306, 2.452], "ωB97M-V_bond_orders": [0.26, 0.17]}], "ωB97M-V_charges_e": {"Nb": 1.81, "OH, on average": -0.46, "O": -0.71, "H₂O, on average": 0.14}, "most_positive_proton": {"on": "O", "ωB97M-V_charge_e": 0.436, "B3LYP-D4_bond_length_Å": 0.971}, "ωB97M-V_levels_eV": {"highest filled": -10.739, "lowest empty": 0.61}, "ωB97M-V_dipole_D": 14.26, "ωB97M-V_SMD_solvation_energy_kJ_per_mol": -180.0, "CCSD_T1_diagnostic": 0.0206, "B3LYP-D4_zero_point_energy_kJ_per_mol": 235.9, "symmetry_number": 1, "searched": {"relaxations by the learned potential": 264, "constitutions ranked by DFT": 18, "forms that DFT began to relax": 6}, "other_forms": [{"form": "[NbO(OH)₃(H₂O)]", "spin": "singlet", "shape": "trigonal bipyramidal", "donors": {"O": 1, "OH": 3, "H₂O": 1}, "free_energy_above_it_with_no_outer_waters_kJ_per_mol": {"ωB97M-V": -0.7, "PBE0-D3(BJ)": -6.0, "r²SCAN-D4": 1.4, "LC-ωPBE-D3(BJ)": -3.2}}, {"form": "[NbO(OH)₃]", "spin": "singlet", "shape": "tetrahedral", "donors": {"OH": 3, "O": 1}, "free_energy_above_it_with_no_outer_waters_kJ_per_mol": {"ωB97M-V": -1.9, "PBE0-D3(BJ)": -12.2, "r²SCAN-D4": 1.2, "LC-ωPBE-D3(BJ)": -9.0}}], "forms_compared_with_outer_waters": {"about": "Each is from its own search, and as DFT left it. Their free energies are by ωB97M-V and the learned potential's vibrations, and are unsure by about 10 kJ/mol. ", "forms": [{"form": "[NbO(OH)₃(H₂O)₂]", "spin": "singlet", "shape": "octahedral", "donors": {"OH": 3, "O": 1, "H₂O": 2}, "free_energy_kJ_per_mol": 0}, {"form": "[NbO(OH)₃(H₂O)]", "spin": "singlet", "shape": "trigonal bipyramidal", "donors": {"OH": 3, "O": 1, "H₂O": 1}, "free_energy_kJ_per_mol": 29}]}, "its_clusters_with_outer_waters": [{"hydrogen_bonds_given_to_the_outer_waters": 7, "hydrogen_bonds_taken_from_them": 5, "ωB97M-V_charge_on_them_e": 0.13, "B3LYP-D4_bonds_to_the_centre_Å": {"O": [1.759], "OH": [1.932, 1.984, 1.989], "H₂O": [2.206, 2.498]}, "ωB97M-V_chemical_potential_less_that_with_no_outer_waters_kJ_per_mol": -8.4}, {"hydrogen_bonds_given_to_the_outer_waters": 7, "hydrogen_bonds_taken_from_them": 6, "ωB97M-V_charge_on_them_e": 0.07, "B3LYP-D4_bonds_to_the_centre_Å": {"O": [1.76], "OH": [1.939, 1.961, 2.013], "H₂O": [2.227, 2.421]}, "ωB97M-V_chemical_potential_less_that_with_no_outer_waters_kJ_per_mol": 0.2}]}, {"species": "C₂H₂O₄", "spin": "singlet", "the_ligands'_movable_protons_are_on": {"carboxyl O": 2}, "most_positive_proton": {"on": "O", "ωB97M-V_charge_e": 0.444, "B3LYP-D4_bond_length_Å": 0.978}, "ωB97M-V_most_negative_donor's_charge_e": -0.55, "ωB97M-V_levels_eV": {"highest filled": -10.83, "lowest empty": 0.26}, "ωB97M-V_dipole_D": 4.28, "ωB97M-V_SMD_solvation_energy_kJ_per_mol": -45.9, "CCSD_T1_diagnostic": 0.0162, "B3LYP-D4_zero_point_energy_kJ_per_mol": 126.8, "symmetry_number": 1, "searched": {"relaxations by the learned potential": 176, "constitutions ranked by DFT": 1, "forms that DFT began to relax": 4}, "its_clusters_with_outer_waters": [{"hydrogen_bonds_given_to_the_outer_waters": 2, "hydrogen_bonds_taken_from_them": 3, "ωB97M-V_charge_on_them_e": 0.19, "ωB97M-V_chemical_potential_less_that_with_no_outer_waters_kJ_per_mol": -1.9}, {"hydrogen_bonds_given_to_the_outer_waters": 2, "hydrogen_bonds_taken_from_them": 2, "ωB97M-V_charge_on_them_e": 0.16, "ωB97M-V_chemical_potential_less_that_with_no_outer_waters_kJ_per_mol": -6.9}, {"hydrogen_bonds_given_to_the_outer_waters": 2, "hydrogen_bonds_taken_from_them": 4, "ωB97M-V_charge_on_them_e": 0.23, "ωB97M-V_chemical_potential_less_that_with_no_outer_waters_kJ_per_mol": -8.8}]}, {"species": "[NbO(C₂O₄)(OH)(H₂O)₂]", "spin": "singlet", "coordination_number": 6, "shape": "distorted octahedral", "opposite_each_other": ["H₂O and O", "H₂O and carboxyl O of C₂O₄", "OH and carboxyl O of C₂O₄"], "bonds_to_the_centre": [{"donor": "carboxyl O of C₂O₄", "B3LYP-D4_lengths_Å": [2.055, 2.12], "ωB97M-V_bond_orders": [0.56, 0.46]}, {"donor": "O", "B3LYP-D4_lengths_Å": [1.718], "ωB97M-V_bond_orders": [1.92]}, {"donor": "OH", "B3LYP-D4_lengths_Å": [1.918], "ωB97M-V_bond_orders": [0.94]}, {"donor": "H₂O", "B3LYP-D4_lengths_Å": [2.162, 2.356], "ωB97M-V_bond_orders": [0.38, 0.21]}], "ωB97M-V_charges_e": {"Nb": 1.85, "C₂O₄": -1.27, "H₂O, on average": 0.2, "OH": -0.36, "O": -0.62}, "most_positive_proton": {"on": "O", "ωB97M-V_charge_e": 0.46, "B3LYP-D4_bond_length_Å": 0.973}, "ωB97M-V_levels_eV": {"highest filled": -10.309, "lowest empty": 0.158}, "ωB97M-V_dipole_D": 19.61, "ωB97M-V_SMD_solvation_energy_kJ_per_mol": -225.4, "CCSD_T1_diagnostic": 0.021, "B3LYP-D4_zero_point_energy_kJ_per_mol": 239.5, "symmetry_number": 0.5, "searched": {"relaxations by the learned potential": 660, "constitutions ranked by DFT": 84, "forms that DFT began to relax": 11}, "other_forms": [{"form": "[NbO(C₂O₄)(OH)(H₂O)₃]", "spin": "singlet", "shape": "pentagonal bipyramidal", "donors": {"carboxyl O of C₂O₄": 2, "H₂O": 3, "O": 1, "OH": 1}, "free_energy_above_it_with_no_outer_waters_kJ_per_mol": {"ωB97M-V": 6.9, "PBE0-D3(BJ)": 12.0, "r²SCAN-D4": 6.1, "LC-ωPBE-D3(BJ)": 11.4}}, {"form": "[NbO(C₂HO₄)(OH)₂(H₂O)₂]", "spin": "singlet", "shape": "octahedral", "donors": {"carboxyl O of C₂HO₄": 1, "H₂O": 2, "O": 1, "OH": 2}, "the_ligands'_movable_protons_are_on": {"carboxyl O": 1}, "free_energy_above_it_with_no_outer_waters_kJ_per_mol": {"ωB97M-V": 18.1, "PBE0-D3(BJ)": 16.9, "r²SCAN-D4": 14.3, "LC-ωPBE-D3(BJ)": 20.5}}], "B3LYP-D4_harmonic_wavenumbers_cm⁻¹": "55 71 81 107 140 144 167 181 191 208 231 242 261 282 297 318 320 346 392 420 488 527 545 571 584 642 658 783 846 900 958 1246 1363 1568 1570 1725 1751 3716 3750 3774 3796 3830", "B3LYP-D4_atoms_Å": "Nb 0.000 0.000 0.000; O 0.661 1.714 0.920; C 1.812 1.772 1.531; O 2.264 2.745 2.104; C 2.579 0.415 1.450; O 1.909 -0.475 0.789; O 3.675 0.268 1.964; O -0.509 -0.971 2.086; O -1.852 0.459 0.191; O 0.346 0.352 -1.645; O -0.121 -2.104 -0.486; H -1.395 -1.328 2.260; H 0.119 -1.564 2.529; H -2.360 0.817 -0.555; H 0.289 -2.450 -1.298; H -0.061 -2.793 0.199", "forms_compared_with_outer_waters": {"about": "Each is from its own search, and as DFT left it. Their free energies are by ωB97M-V and the learned potential's vibrations, and are unsure by about 10 kJ/mol. ", "forms": [{"form": "[NbO(C₂O₄)(OH)(H₂O)₂]", "spin": "singlet", "shape": "octahedral", "donors": {"carboxyl O of C₂O₄": 2, "H₂O": 2, "OH": 1, "O": 1}, "free_energy_kJ_per_mol": 0}, {"form": "[NbO(C₂O₄)(OH)(H₂O)₃]", "spin": "singlet", "shape": "pentagonal bipyramidal", "donors": {"carboxyl O of C₂O₄": 2, "H₂O": 3, "O": 1, "OH": 1}, "free_energy_kJ_per_mol": 10}]}, "its_clusters_with_outer_waters": [{"hydrogen_bonds_given_to_the_outer_waters": 5, "hydrogen_bonds_taken_from_them": 4, "ωB97M-V_charge_on_them_e": 0.3, "B3LYP-D4_bonds_to_the_centre_Å": {"carboxyl O of C₂O₄": [2.072, 2.144], "O": [1.736], "OH": [1.902], "H₂O": [2.105, 2.316]}, "ωB97M-V_chemical_potential_less_that_with_no_outer_waters_kJ_per_mol": -25.2}], "the_first_cluster's_B3LYP-D4_atoms_Å": "Nb 0.000 0.000 0.000; O 0.674 1.665 1.033; C 1.715 1.620 1.812; O 2.158 2.549 2.466; C 2.368 0.204 1.828; O 1.766 -0.620 1.047; O 3.344 -0.045 2.530; O -0.846 -0.714 2.034; O -1.785 0.627 -0.201; O 0.686 0.309 -1.564; O -0.181 -2.053 -0.428; H -1.802 -0.928 2.050; H -0.371 -1.370 2.613; H -2.173 0.887 -1.106; H 0.496 -2.389 -1.090; H -0.240 -2.767 0.312; O -2.808 1.165 -2.534; H -3.309 0.331 -2.715; H -2.029 1.137 -3.140; O -3.065 -2.672 -0.777; H -3.347 -2.090 -0.032; H -2.113 -2.473 -0.870; O 3.084 -2.877 2.917; H 2.948 -3.290 2.033; H 3.325 -1.946 2.733; O 1.791 -2.899 -1.956; H 2.275 -2.142 -2.324; H 1.607 -3.478 -2.713; O 2.422 -4.229 0.545; H 2.401 -3.754 -0.309; H 1.474 -4.295 0.788; O -0.267 -3.940 1.291; H -0.172 -3.564 2.200; H -1.151 -4.380 1.220; O -0.439 1.077 -3.973; H -0.395 0.347 -4.608; H 0.060 0.763 -3.186; O -3.506 -0.882 1.267; H -3.101 -0.154 0.741; H -4.335 -0.534 1.630; O -0.176 -2.893 6.180; H -0.945 -2.365 6.448; H -0.420 -3.806 6.401; O -2.759 -4.931 0.812; H -2.765 -5.748 0.290; H -2.958 -4.210 0.167; O -4.189 -1.199 -2.841; H -3.796 -1.785 -2.150; H -4.027 -1.656 -3.681; O 0.416 -2.557 3.507; H 1.396 -2.657 3.394; H 0.213 -2.689 4.462"}], "run_times": ["a search by a learned potential (OrbMol-v2, with a cheap continuum), with single points by B3LYP-D4 in C-PCM water in PySCF, 3 runs (3 to 17 atoms): 18 to 141 s each on 8 vCPUs (AMD EPYC).", "relaxation of the likeliest forms by B3LYP-D4 in C-PCM water, in PySCF, 4 runs (13 to 19 atoms): 94 to 748 s each on 8 vCPUs (AMD EPYC).", "a search by a learned potential (OrbMol-v2, with a cheap continuum), with single points and forces by B3LYP-D4 in C-PCM water in PySCF (17 atoms): 160 s on 8 vCPUs (Intel Xeon).", "relaxation of the likeliest forms by B3LYP-D4 in C-PCM water, in PySCF, 2 runs (3 to 8 atoms): 17 to 76 s each on 4 vCPUs (AMD EPYC).", "vibrations by B3LYP-D4 in C-PCM water, in PySCF, 4 runs (3 to 11 atoms): 5 to 225 s each on 4 vCPUs (AMD EPYC).", "def2-TZVPD single points in PySCF, in four functionals in SMD water, and in ωB97M-V also in C-PCM and a vacuum, 15 runs (3 to 19 atoms): 11 to 914 s each on 4 vCPUs (AMD EPYC, Intel Xeon).", "vibrations by B3LYP-D4 in C-PCM water, in PySCF, 4 runs (14 to 19 atoms): 190 to 513 s each on 16 vCPUs (AMD EPYC).", "a search for forms with more bound waters by a learned potential (OrbMol-v2, with a cheap continuum), with single points by B3LYP-D4 in C-PCM water in PySCF (17 atoms): 50 s on 8 vCPUs (AMD EPYC).", "a search of outer waters by a learned potential (OrbMol-v2, with a cheap continuum), 9 runs (44 to 55 atoms): 322 to 1,132 s each on 32 vCPUs (AMD EPYC, Intel Xeon).", "relaxation with outer waters by B3LYP-D4 in C-PCM water, in PySCF, 15 runs (44 to 55 atoms): 292 to 1,793 s each on 16 vCPUs (AMD EPYC, Intel Xeon).", "a search of outer waters by a learned potential (OrbMol-v2, with a cheap continuum), with a closed-shell stand-in for the centre, 6 runs (44 to 55 atoms): 713 to 1,479 s each on 32 vCPUs (AMD EPYC, Intel Xeon).", "def2-TZVPD single points in PySCF, in three functionals in SMD water, 7 runs (44 to 50 atoms): 649 to 1,120 s each on 16 vCPUs (AMD EPYC, Intel Xeon).", "vibrations with outer waters by B3LYP-D4 in C-PCM water, in PySCF, 9 runs (44 to 52 atoms): 1,257 to 2,539 s each on 32 vCPUs (AMD EPYC, Intel Xeon).", "a search by a learned potential (OrbMol-v2, with a cheap continuum), with single points by B3LYP-D4 in C-PCM water in PySCF (22 atoms): 235 s on 16 vCPUs (Intel Xeon).", "a search by a learned potential (OrbMol-v2, with a cheap continuum), with single points and forces by B3LYP-D4 in C-PCM water in PySCF, 2 runs (22 atoms): 446 to 536 s each on 16 vCPUs (AMD EPYC).", "def2-TZVPD single points in PySCF, in three functionals in SMD water, 2 runs (52 to 55 atoms): 755 to 974 s each on 32 vCPUs (AMD EPYC)."]}